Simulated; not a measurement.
{"formula": "CrAlGe", "space_group": "Fdd2", "property": "plasma frequency and Fermi velocity", "method": {"name": "r²SCAN", "program": "The DFT code and BoltzTraP2 26.3.1", "known_error": "In our tests on 28 metals, its plasma frequencies missed the measured ones by 13% in the median and were mostly too high, most of all in the magnets Fe and FeSn, at 1.7 and 2.6 times the measured."}, "notes": ["BoltzTraP2 interpolated the bands from 687 irreducible k-points. The sums over the Fermi surface are at 300 K, without spin–orbit coupling. The plasma frequency is Drude's, unscreened. All electrons are taken to have one mean free path λ, which isn't calculated. Correlations that make electrons heavier are left out.", "These are the figures of the magnetic order that is given, and can change much with that order.", "The remaining notes are on the crystal's structure and ground state.", "r²SCAN puts the magnetic metals Cr, Fe and Co too low in energy beside many of their compounds, so one that has been made can seem unstable, most of all where that element is among its competing phases.", "r²SCAN can give a metal moments that are too large, or that the real one lacks, and can choose the wrong order.", "r²SCAN's large moments on Cr made several metals' volumes over 5% too large in our tests."], "caution": "The crystal's structure or ground state is in some doubt; see the notes after the results.", "values": {"plasma_frequency_eV": 2.76, "rms_fermi_velocity_1e5_m_per_s": 3.38, "resistivity_times_mean_free_path_1e-16_ohm_m2": 23.0, "lowest_plasma_frequency_eV": 2.51, "highest_plasma_frequency_eV": 3.09, "resistivity_times_mean_free_path_along_best_axis_1e-16_ohm_m2": 18.2, "resistivity_times_mean_free_path_along_worst_axis_1e-16_ohm_m2": 27.2}, "structure": {"cell": {"a": 4.772, "b": 8.831, "c": 8.377}, "sites": [["Cr", "8a", 0, 0, 0], ["Al", "8a", 0, 0, 0.3377], ["Ge", "8a", 0, 0, 0.6659]], "relaxed_in": "r²SCAN", "starting_structure": "a calculated one from the Alexandria database"}, "ground_state": {"method": "r²SCAN", "program": "dft", "energy_above_hull_meV_per_atom": 108, "magnetic_order": "antiferromagnetic"}, "notes_on_the_results": {"notes": ["The plasma frequency is 3.09 eV along c, 2.65 along a and 2.51 along b, with a root mean square of 2.76. On their own k-mesh, these sums have 0.38 states per eV and atom at the Fermi level.", "The resistivity times λ is 18.2 × 10⁻¹⁶ Ω m² along c, 25.8 along b and 27.2 along a, with a harmonic mean of 23.0.", "The remaining notes are on the crystal's structure and ground state.", "Another structure of this formula, one built by analogy with a form of MnAlGe, in space group P4/nmm, lies 50 meV per atom below the crystal."]}, "run_times": {"this_property": ["r²SCAN single point with band energies, 3 runs (6 atoms, 960 k-points, spin-polarised): from 24 s (bands at 251 k-points) to 30 s (bands at 687 k-points) on 16 vCPUs (AMD EPYC), summing to 83 s.", "BoltzTraP2, band interpolation and Boltzmann transport, 2 runs (6 atoms, 6 bands): 5 s (251 irreducible k-points) and 5 s (687 irreducible k-points) on 4 vCPUs (Intel Xeon).", "Together these used 23 vCPU-minutes."]}}